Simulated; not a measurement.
{"formula": "Cs3LiTi7O16", "space_group": "P1", "property": "relaxed structure and formation energy", "method": {"name": "r²SCAN", "program": "dft", "known_error": "On oxides and halides in our tests, it missed measured formation enthalpies by 0.07 eV per atom and volumes by 1% on average. Its competing phases and elements may have used any of our builds. Put on one zero, their energies agreed within 0.13 meV per atom in nine of ten, but about one magnetic run in fifty ended in another state."}, "notes": ["The hull is built from a list of measured and predicted phases of these elements, in the same method. Most of those were relaxed by a learned potential and then loosely by DFT, which in a few left the potential's cell as it was.", "In our tests the cohesive energies of 22 transition metals missed by 0.4 eV per atom on average, and a compound carries its elements' errors in proportion.", "A label such as Cs1 counts that element's sites, in the structure's order.", "The formation energy is relative to bcc Cs, bcc Li, ω-Ti (lower in r²SCAN than its usual form) and O₂ molecules.", "In a wide-gap oxide of Ti, V, Nb, Ta, Mo or W, the gap in r²SCAN is typically 0 to 15% below the measured edge of absorption, by our tests."], "caution": "Some of these results are doubtful; see the notes after them.", "structure": {"cell": {"a": 7.06, "b": 7.089, "c": 8.819, "alpha": 103.73, "beta": 89.93, "gamma": 114.7}, "sites": [["Cs", "1a", 0, 0, 0], ["Cs", "1a", 0.311, 0.6888, 1.0077], ["Cs", "1a", 0.6946, 0.318, 1.0157], ["Li", "1a", 0.0445, 0.6405, 0.3747], ["Ti", "1a", -0.0431, 0.3567, 0.6179], ["Ti", "1a", 0.2035, 0.0981, 0.6194], ["Ti", "1a", 0.285, 0.3971, 0.3735], ["Ti", "1a", 0.449, 0.8498, 0.6183], ["Ti", "1a", 0.5464, 0.145, 0.3906], ["Ti", "1a", 0.7107, 0.6037, 0.6191], ["Ti", "1a", 0.803, 0.8811, 0.3741], ["O", "1a", 0.0545, 0.1639, 0.4429], ["O", "1a", 0.1521, 0.4391, 0.2325], ["O", "1a", 0.0967, 0.272, 0.752], ["O", "1a", 0.2063, 0.5736, 0.5653], ["O", "1a", 0.3134, 0.9241, 0.4522], ["O", "1a", 0.3347, 1.0096, 0.7559], ["O", "1a", 0.3989, 0.2137, 0.2563], ["O", "1a", 0.4502, 0.3349, 0.5756], ["O", "1a", 0.5532, 0.6628, 0.4389], ["O", "1a", 0.6023, 0.7772, 0.7509], ["O", "1a", 0.6567, 0.9834, 0.2566], ["O", "1a", 0.6967, 0.0887, 0.5751], ["O", "1a", 0.7976, 0.4111, 0.4523], ["O", "1a", 0.8911, 0.7357, 0.233], ["O", "1a", 0.8667, 0.5418, 0.7556], ["O", "1a", 0.9388, 0.8413, 0.565]], "relaxed_in": "r²SCAN", "before_relaxation": {"source": "a guess, made by putting other elements into another crystal's structure, and relaxing or resizing it with learned potentials", "space_group": "P1", "cell": {"a": 7.051, "b": 7.081, "c": 8.751, "alpha": 97.35, "beta": 96.32, "gamma": 114.42}, "sites": [["Cs", "1a", 0, 0, 0], ["Cs", "1a", 0.3289, 0.6684, 0.9957], ["Cs", "1a", 0.6709, 0.3309, 0.9996], ["Li", "1a", 0.0761, 0.6039, 0.3643], ["Ti", "1a", 0.013, 0.2983, 0.6101], ["Ti", "1a", 0.2592, 0.039, 0.6105], ["Ti", "1a", 0.3164, 0.3632, 0.3673], ["Ti", "1a", 0.5043, 0.7906, 0.6098], ["Ti", "1a", 0.5798, 0.1099, 0.3822], ["Ti", "1a", 0.7664, 0.5451, 0.6101], ["Ti", "1a", 0.8353, 0.8478, 0.3683], ["O", "1a", 0.0929, 0.1227, 0.4349], ["O", "1a", 0.1689, 0.4166, 0.2257], ["O", "1a", 0.1767, 0.212, 0.7429], ["O", "1a", 0.2531, 0.5229, 0.5557], ["O", "1a", 0.3532, 0.8829, 0.4435], ["O", "1a", 0.4063, 0.9414, 0.7463], ["O", "1a", 0.419, 0.1912, 0.2482], ["O", "1a", 0.5014, 0.2803, 0.5658], ["O", "1a", 0.5907, 0.6224, 0.4303], ["O", "1a", 0.6588, 0.6941, 0.7416], ["O", "1a", 0.6787, 0.961, 0.2493], ["O", "1a", 0.7499, 0.0332, 0.5684], ["O", "1a", 0.8361, 0.3688, 0.4438], ["O", "1a", 0.9106, 0.7152, 0.2285], ["O", "1a", 0.9309, 0.4663, 0.7464], ["O", "1a", 0.9892, 0.7899, 0.5606]]}}, "values": {"formation_energy_eV_per_atom": -3.097, "energy_above_hull_meV_per_atom": 0, "cohesive_energy_eV_per_atom": 6.13, "band_gap_eV": 3.36, "gap_is_direct": false, "least_direct_gap_eV": 3.37, "density_g_per_cm3": 4.28, "volume_Å3_per_atom": 14.34, "magnetic_order": "none", "dimensions_of_bonding": 3, "is_polar": true, "nearest_neighbours_Å": {"Ti–O": 1.71, "Li–O": 2.05, "Cs–O": 2.87}, "neighbours": {"Cs1": "8 O at 2.99 to 3.30 Å [distorted CsO₈ cube; 2 more O at 3.70 to 3.77 Å]", "Cs2": "8 O (4 at 2.88 to 3.06 and 4 at 3.47 to 3.65 Å) [2 more O at 3.80 to 3.88 Å]", "Cs3": "6 O at 2.87 to 3.47 Å [4 more O at 3.74 to 3.84 Å]", "Li": "6 O at 2.05 to 2.28 Å [LiO₆ octahedron, uneven bonds, angles 77 to 108°]", "Ti1, Ti2, Ti4, Ti5 and Ti6": "6 O at 1.85 to 2.16 Å [TiO₆ octahedron, uneven bonds, angles 78 to 105°]", "Ti3 and Ti7": "6 O (5 at 1.71 to 2.08 and 1 at 2.35 to 2.36 Å) [TiO₆ octahedron, uneven bonds, angles 75 to 106°]", "O1 and O9": "4 Ti at 1.99 to 2.16 Å", "O2 and O14": "1 Ti at 1.71 Å, 1 Li at 2.05 to 2.06 Å and 3 Cs (2 at 2.87 to 3.04 and 1 at 3.43 to 3.65 Å)", "O3 and O10": "2 Ti at 1.88 to 1.89 Å (106 to 107° apart) and 2 Cs at 3.04 to 3.14 Å", "O4, O5, O13 and O16": "3 Ti at 1.92 to 2.08 Å and 1 Li at 2.07 to 2.28 Å", "O6, O11 and O15": "2 Ti at 1.85 to 1.91 Å (103 to 110° apart) and 3 Cs at 2.95 to 3.50 Å", "O7": "2 Ti at 1.85 and 1.91 Å (110° apart) and 3 Cs (1 at 2.97, 1 at 3.19 and 1 at 3.64 Å)", "O8 and O12": "4 Ti at 1.97 to 2.36 Å"}, "shortest_distances_of_other_pairs_Å": {"Li–Ti": 2.87, "Ti–Ti": 2.94, "Cs–Li": 3.63, "Cs–Cs": 3.7, "Cs–Ti": 3.7}, "lowest_mixture_of_other_formulas": [{"formula": "Cs2Ti4O9", "space_group": "C2/m", "share_of_atoms": 0.833, "formation_energy_eV_per_atom": -3.097, "structure_is_from": "the Materials Project"}, {"formula": "Li2TiO3", "space_group": "C2/c", "share_of_atoms": 0.111, "formation_energy_eV_per_atom": -2.871, "structure_is_from": "the Materials Project"}, {"formula": "TiO2", "space_group": "I4_1/amd", "share_of_atoms": 0.056, "formation_energy_eV_per_atom": -3.326, "structure_is_from": "the Materials Project"}], "energy_above_that_mixture_meV_per_atom": -13}, "notes_on_the_results": {"notes": ["DFT reaches this structure both by itself and after a learned potential has taken the relaxation's first steps. No distortion of lower symmetry was looked for, except any that an order of spins or orbitals brings, so the crystal may be unstable against one.", "The crystal's relaxation moved far from the starting structure.", "Through its 6 O, Li shares edges with 6 Ti, and corners with 2 Ti. Through its 6 O, each Ti shares edges with 0 to 1 Li and 5 to 6 Ti, and corners with 0 to 2 Li and 0 to 2 Ti (Ti–O–Ti 146 to 159°). That count leaves out Cs.", "The TiO₂ in the mixture lies 14 meV per atom below its usual form, which is in space group P4_2/mnm (COD 9001681).", "No moments survive from a start with parallel spins.", "The band gap is indirect, from the zone-boundary point k = (0, 0, 0.5) to a point near k = (0.21, 0.26, 0.16). The least direct gap lies at the zone-boundary point k = (0, 0, 0.5). Here k is in the reciprocal axes of the conventional cell."]}, "run_times": {"relaxation_and_ground_state": ["The learned potential PET-MAD, first guess at the structure, which DFT may not use (27 atoms): 19 s on 4 vCPUs (Intel Xeon).", "r²SCAN single point, 3 runs (27 atoms): from 8 s (24 k-points, spin-polarised) to 47 s (120 k-points) on 16 vCPUs, summing to 66 s.", "r²SCAN relaxation, 3 runs (27 atoms): from 11 s (18 k-points, 6 steps) to 23 s (36 k-points, 9 steps) on 16 vCPUs (AMD EPYC), summing to 49 s.", "r²SCAN single point with band energies, 3 runs (27 atoms, 24 k-points): from 9 s (bands at 22 k-points) to 31 s (bands at 105 k-points) on 16 vCPUs, summing to 58 s.", "Together these used 47 vCPU-minutes."]}}